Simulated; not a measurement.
{"formula": "NbVMn4", "space_group": "F-43m", "property": "magnetic moments under pressure", "method": {"name": "r²SCAN, from cells of slightly less and more volume with the shape and atoms relaxed, at 0 K", "program": "dft", "known_error": "In our tests of r²SCAN on three strongly magnetic metals, the net moment's fall with pressure was within 12% of the measured one in two of them, but three times too small in YFe₂, and in 29 crystals whose d ln m/d ln V was 1 or more, another meta-GGA found no magnetic order in half, and typically differed by a factor of two in the rest."}, "notes": ["r²SCAN can give V, Cr or Mn moments that are too large, or that the real metal lacks, and may then make it far too soft. In one test, on ten metals in which a third or more of the atoms were of those elements and had at least 1 μB, three bulk moduli were 24 to 43% below the measured ones, and the rest within 18%.", "The remaining notes are on the crystal's structure and ground state.", "r²SCAN can give a metal moments that are too large, or that the real one lacks, and can choose the wrong order."], "caution": "The crystal's structure or ground state is in some doubt; see the notes after the results.", "values": {"log_moment_slope_with_log_volume": 2.07, "hydrostatic_bulk_modulus_GPa": 95.7}, "structure": {"cell": {"a": 6.918}, "sites": [["Nb", "4a", 0, 0, 0], ["V", "4c", 0.25, 0.25, 0.25], ["Mn", "16e", 0.6239, 0.6239, 0.6239]], "relaxed_in": "r²SCAN", "starting_structure": "a calculated one from the Alexandria database"}, "ground_state": {"method": "r²SCAN", "program": "dft", "energy_above_hull_meV_per_atom": 148, "magnetic_order": "antiferromagnetic"}, "notes_on_the_results": {"notes": ["With 2% less and more volume (steps of 0.02 in ln V), and the shape and atoms relaxed, in the same magnetic order, the pressure changes by +2.05 and −1.78 GPa, which is a bulk modulus of 95.7 GPa.", "The integral of the spin density's size, which is 2.30 μB per atom, changes by −4.19% when squeezed and by +4.10% when stretched, so d ln m/d ln V is 2.07.", "The remaining notes are on the crystal's structure and ground state.", "In its magnetic order, a distortion shifts atoms by up to 0.04 Å, which is averaged out in the structure that is given."]}, "run_times": {"this_property": ["r²SCAN relaxation in a fixed cell, 5 runs (12 atoms, 490 k-points, spin-polarised): from 15 s (1 step) to 29 s (4 steps) on 16 vCPUs (AMD EPYC), summing to 1.8 min."]}}